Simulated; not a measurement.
{"formula": "CaZn2(AsO4)2·4H2O", "space_group": "Pc", "property": "spin–orbit splittings at the band edges", "method": {"name": "r²SCAN with spin–orbit coupling", "program": "dft", "known_error": "In our tests on 11 semiconductors with no atom heavier than tellurium, r²SCAN's split-off energies were typically 5% under the measured ones (in Carrier and Wei, arXiv:cond-mat/0403409), while its gaps are usually too narrow, and its spin splittings have had only one test against measurement (Sakano et al., arXiv:1205.3005)."}, "notes": ["The bands, and so the gap, were made self-consistent with spin–orbit coupling, with no atom moved.", "Coordinates of k are in the reciprocal axes of the conventional cell.", "The remaining notes are on the crystal's structure and ground state.", "The gap in r²SCAN is typically 20 to 30% too narrow, by our tests."], "values": {"r²SCAN_gap_without_the_coupling_eV": 3.98, "r²SCAN_gap_with_the_coupling_eV": 3.98, "valence_top_at": "zone-boundary point k = (0, 0.5, 0)", "conduction_bottom_at": "Γ", "valence_spin_splitting_meV": 0, "valence_spin_splitting_coefficient_α_eV_Å": "under 0.05", "conduction_spin_splitting_meV": 0, "conduction_spin_splitting_coefficient_α_eV_Å": "under 0.05"}, "structure": {"cell": {"a": 9.365, "b": 5.315, "c": 10.909, "beta": 92.15}, "sites": [["Ca", "2a", 0.0044, 0.2321, 0.0024], ["Zn", "2a", 0.4931, 0.0442, 0.8933], ["Zn", "2a", 0.4977, 0.4506, 0.5943], ["H", "2a", 0.0453, 0.4344, 0.7249], ["H", "2a", 0.0418, 0.2366, 0.3568], ["H", "2a", 0.1999, 0.1529, 0.6188], ["H", "2a", 0.2515, 0.0843, 0.182], ["H", "2a", 0.7469, 0.3671, 0.8484], ["H", "2a", 0.8232, 0.3775, 0.3848], ["H", "2a", 0.9334, 0.2962, 0.6371], ["H", "2a", 0.9421, 0.0648, 0.2714], ["As", "2a", 0.3099, 0.4752, 0.3335], ["As", "2a", 0.6786, 0.0296, 0.1551], ["O", "2a", 0.1391, 0.4787, 0.8693], ["O", "2a", 0.1915, 0.0288, 0.1117], ["O", "2a", 0.3364, 0.3911, 0.6966], ["O", "2a", 0.3403, 0.1626, 0.3274], ["O", "2a", 0.4246, 0.3864, 0.94], ["O", "2a", 0.572, 0.1163, 0.5433], ["O", "2a", 0.6368, 0.333, 0.1699], ["O", "2a", 0.6432, 0.1296, 0.7844], ["O", "2a", 0.8122, 0.4486, 0.9087], ["O", "2a", 0.8521, 0.0047, 0.6263], ["O", "2a", 0.9729, 0.0968, 0.3571], ["O", "2a", 1.0001, 0.439, 0.6425]], "relaxed_in": "r²SCAN", "starting_structure": "a measured one from the Crystallography Open Database"}, "ground_state": {"method": "r²SCAN", "program": "dft", "energy_above_hull_meV_per_atom": 11, "magnetic_order": "none"}, "notes_on_the_results": {"notes": ["Without the coupling, neither edge is a threefold level that lies clear of the other bands, so no split-off energy is given.", "Spins at the valence edge: the band's two branches lie within 1 meV of each other. Near the zone-boundary point k = (0, 0.5, 0) they have no splitting that is linear in k, or one with a coefficient under 0.05 eV Å. The fit gives about 0.009, which is too small to be resolved here.", "Spins at the conduction edge: the band's two branches lie within 1 meV of each other. Near Γ they have no splitting that is linear in k, or one with a coefficient under 0.05 eV Å."]}, "run_times": {"this_property": ["r²SCAN+SOC single point with band energies (50 atoms, 24 k-points, with a search for the band edges over many further k-points): 3.4 min on 16 vCPUs (AMD EPYC)."]}}